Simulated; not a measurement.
{"formula": "K3NaCr2O8", "space_group": "C2/c", "property": "orbital make-up of the electronic states", "method": {"name": "r²SCAN, with Löwdin's projections of the states", "program": "our DFT code", "known_error": "In our tests on 61 crystals, our DFT code and VASP agreed within 0.05 eV on a centre and 1 point on a share nine times in ten, but another choice of orbitals often changes a share by 10 to 60% of itself, and typically moves a centre by 0.1 eV, or by 0.3 for an early metal's d and 0.7 for a metal's p."}, "notes": ["Our DFT code projects the states on free atoms' orbitals, made orthogonal by Löwdin's method, and our own script averages over energy, so counts and shares are approximate.", "A shell's centre is the mean energy of the middle 80% of its filled states, over all its element's atoms, and its marks are the means around their 10% and 90% points. Its count includes its share of the bonds, so a formally empty shell has one too.", "What a shell has below the lowest energy that is counted, as in the 2s bands of N, O and F, is left out, so its count can be short.", "Energies are from the valence-band top, and states are counted down to −12 eV, or −17 for K 3p. A shell may have gaps between its marks, so its centre is a mean and needn't be a level. Weight in a distant band can pull a mark far out, and the centre too.", "The shares of the highest filled and the lowest empty state are means over any states that are degenerate with them. Those within 0.3 eV can differ, since a flatter band nearby can outweigh that state.", "The rest of the states lies in shells that aren't named, such as most elements' outer s, or in no orbital, as between the atoms. Most metals' empty p shells aren't projected on, so their neighbours' counts and shares take in part of that weight.", "The remaining notes are on the crystal's structure and ground state.", "In a chromate or an alkali metal's vanadate, the gap in r²SCAN can be too wide, as four were by 15 to 23% in our tests."], "structure": {"cell": {"a": 10.059, "b": 5.83, "c": 14.971, "beta": 89.75}, "sites": [["K", "4e", 0, 0.0564, 0.25], ["K", "8f", 0.172, 0.4796, 0.5858], ["Na", "4a", 0, 0, 0], ["Cr", "8f", 0.1625, 0.4832, 0.8644], ["O", "8f", 0.0829, 0.2416, 0.8836], ["O", "8f", 0.0826, 0.306, 0.4149], ["O", "8f", 0.1718, 0.4613, 0.2583], ["O", "8f", 0.1876, 0.0336, 0.092]], "relaxed_in": "r²SCAN", "starting_structure": "a measured one from the Crystallography Open Database"}, "values": {"filled_shells": {"K 3p": {"electrons_per_atom": 6.0, "centre_eV": -11.0, "lower_mark_eV": -11.1, "upper_mark_eV": -10.9}, "Cr 3d": {"electrons_per_atom": 3.9, "centre_eV": -3.29, "lower_mark_eV": -3.6, "upper_mark_eV": -3.1}, "O 2p": {"electrons_per_atom": 4.8, "centre_eV": -1.67, "lower_mark_eV": -3.4, "upper_mark_eV": -0.2}}, "shares_within_0.3_eV_of_the_valence_band_top_percent": {"O 2p": 99, "the rest": 1}, "shares_within_0.3_eV_of_the_conduction_band_bottom_percent": {"Cr 3d": 53, "O 2p": 39, "the rest": 8}, "shares_of_the_highest_filled_state_percent": {"O 2p": 99, "the rest": 1}, "shares_of_the_lowest_empty_state_percent": {"Cr 3d": 53, "O 2p": 35, "the rest": 12}}, "ground_state": {"method": "r²SCAN", "program": "our DFT code", "energy_above_hull_meV_per_atom": 0, "magnetic_order": "none"}, "notes_on_the_results": {"notes": ["The highest energy at which K 3p holds most of the states is −10.83 eV, and the next band begins 7.05 eV above that."]}, "run_times": {"this_property": ["Our DFT code, r²SCAN single point with density of states (28 atoms, 75 k-points, 484-point k-mesh for the density of states): 58 s on 16 vCPUs (AMD EPYC)."]}}